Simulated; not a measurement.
{"formula": "Ti2Ge3Si", "space_group": "Pmma", "property": "dilute substitutional solute", "of": {"solute": "Ga"}, "method": {"name": "r²SCAN supercell, relaxed in a fixed cell and corrected for its strain", "program": "dft", "known_error": "In pure non-magnetic metals, plain r²SCAN missed 22 measured heats of solution by 0.13 eV on average and up to 0.5, 32 changes of volume by 0.6 Å³ and up to 3.8, with transition metals' the worst, and 18 bindings with a vacancy by 0.07 eV and up to 0.2, and all three heats at saturation were 0.3 to 0.7 eV too high; no compound was checked."}, "notes": ["One atom of Ga took the place of one of Si or Ge or Ti in a supercell of 96 atoms that repeats every 10.3 Å, and the atoms were relaxed in the fixed cell. Each of six unlike sites was calculated.", "No site between the atoms was calculated. Each relaxation kept its starting symmetry, so a lower form with less would have been missed. Zero-point motion and the entropy of vibrations are left out.", "An element's sites are numbered in the order in which the structure lists them."], "values": {"replaces": "Si", "heat_of_solution_from_its_element_eV": -0.52, "chemical_potential_of_the_replaced_atom_for_that_heat_from_its_element_eV": -0.27, "heat_of_solution_at_saturation_eV": -0.44, "change_of_volume_Å3_per_solute_atom": 1.2}, "structure": {"cell": {"a": 3.639, "b": 3.61, "c": 14.252}, "sites": [["Ti", "2e", 0.25, 0, 0.1079], ["Ti", "2f", 0.25, 0.5, 0.6076], ["Ge", "2e", 0.25, 0, 0.4379], ["Ge", "2e", 0.25, 0, 0.7497], ["Ge", "2f", 0.25, 0.5, 0.9379], ["Si", "2f", 0.25, 0.5, 0.2499]], "relaxed_in": "r²SCAN", "starting_structure": "an ordered model of a disordered alloy, made by putting other elements into a structure from the Materials Project or the Crystallography Open Database and relaxing it with the learned potential PET-OMat"}, "ground_state": {"method": "r²SCAN", "program": "dft", "energy_above_hull_meV_per_atom": 54, "magnetic_order": "none"}, "notes_on_the_results": {"notes": ["Its heat of solution on Si is −0.52 eV, counted from α-Ga (space group Cmce), so dissolving it gives off heat. That is for the growth of the host that favours the solute most, with a chemical potential, counted from the element at 0 K, of −0.27 eV for Si, in equilibrium with elemental Ge and solid Ti₅Ge₄ from the Materials Project. It would be −0.34 eV on Ge2, −0.32 eV on Ge1, −0.32 eV on Ge3, 2.78 eV on Ti2 and 2.79 eV on Ti1, in the growth that favours each. At saturation the heat on Si is −0.44 eV, with chemical potentials, counted from the elements at 0 K, of −0.09 eV for Ga and −0.27 eV for Si, in equilibrium with elemental Ge, solid Ti₅Ge₄ from the Materials Project and solid TiGa₃ from the Materials Project. With little or no cost even then, it may dissolve far beyond the dilute limit, or form a compound that isn't listed. The host lies 54 meV per atom above its competing phases, which set the chemical potentials. Its own atoms' are on average that much higher, and one element's may be several times that, which would shift the heats.", "Relaxing moves the nearest atoms: 4 Ge by 0.02 Å outwards on average; 4 Ti by 0.06 Å outwards on average. By the cell's stress and the host's bulk modulus, each atom of Ga would swell the crystal by 1.2 Å³, or 8% of a mean atom's volume. No moment was put on the solute."]}, "run_times": {"this_property": ["Choice of a supercell: 2 s on 16 vCPUs (Intel Xeon).", "r²SCAN single point, 15 runs: from 13 s (12 atoms, 864 k-points) to 5.4 min (96 atoms, 108 k-points) on 16 vCPUs (AMD EPYC), summing to 42 min.", "r²SCAN relaxation in a fixed cell, 12 runs (96 atoms, 16 k-points): from 70 s (4 steps) to 2.6 min (6 steps) on 16 vCPUs (AMD EPYC), summing to 20 min.", "Together these used 17 vCPU-hours.", "Its runs, timed or not, include those on the perfect crystal, but not any shared ones behind its elements' energies and its competing phases."]}}